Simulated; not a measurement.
{"formula": "Sc2Se2S", "space_group": "C2/m", "property": "thermal expansion", "method": {"name": "the quasi-harmonic approximation to first order (Grüneisen's relation), by finite displacements in r²SCAN", "program": "The DFT code for the forces and stresses, with our own scripts for the phonons and their sums", "known_error": "In our test of r²SCAN on 31 insulators without moments, mostly simple and all bonded in three dimensions, the mean coefficient near 300 K was typically 9% from the measured one, and nine in ten were within 20%, while the seven whose axes were compared, all uniaxial, were typically 1 × 10⁻⁶/K off along an axis and 4 at worst, which a crystal that expands more may exceed."}, "notes": ["The phonons are frozen waves at 3 special wavevectors, in supercells of up to 40 atoms, with the crystal pulled and pushed by up to 0.8%.", "The modes and the stiffness are kept as at 0 K, so above 300 K a real crystal's coefficient usually rises further than these do.", "The full quasi-harmonic approximation, which lets the crystal soften as it swells, tends to overshoot in insulators. Here the full approximation takes each frequency as a straight line in the strain. In our test on seven cubic crystals, a fifth to a third of its rise over the first-order value came from that simplification.", "The listed modes are at the volume of 0 K, and their Grüneisen parameters are for pressure from all sides. A single mode's is less sure than a group's, above all at a low frequency.", "Left out are defects, melting and other changes of phase, and any anharmonicity beyond the modes' shift with strain.", "A mean coefficient is over the directions, and at one temperature unless a range is named. The bulk moduli are Reuss's bound. Those at 0 and 300 K are the static lattice's at those temperatures' volumes, so they have only the softening that comes from swelling. The modes are grouped by frequency, and their Grüneisen parameters are weighted by heat capacity. Those, the thermal pressures and any compliances are at the volume of 0 K with zero-point motion, and the mean coefficient is the thermal pressure over three times the modulus there.", "Wavevectors q are in the reciprocal axes of the conventional cell."], "caution": "Some of these results are doubtful; see the notes after them.", "structure": {"cell": {"a": 6.524, "b": 11.458, "c": 6.487, "beta": 107.19}, "sites": [["Sc", "2a", 0, 0, 0], ["Sc", "2d", 0, 0.5, 0.5], ["Sc", "4g", 0, 0.3376, 0], ["Se", "8j", 0.2422, 0.164, 0.252], ["S", "4i", 0.2746, 0, 0.7685]], "relaxed_in": "r²SCAN", "starting_structure": "a calculated one, made by putting other elements into a structure from the Materials Project or the Crystallography Open Database and relaxing it with the learned potential PET-OMat"}, "values": {"mean_linear_expansion_at_300_K_1e-6_per_K": 12.3, "expansion_by_axis_at_300_K_1e-6_per_K": {"a": 13.1, "b": 12.2, "c": 12.3}, "principal_expansions_at_300_K_1e-6_per_K": [11.2, 12.2, 13.6], "mean_linear_expansion_by_temperature_1e-6_per_K": {"100 K": 7.8, "200 K": 11.4, "300 K": 12.3, "400 K": 12.7, "500 K": 12.9, "700 K": 13.1, "1000 K": 13.2, "1300 K": 13.2}, "mean_linear_expansion_from_300_to_1000_K_1e-6_per_K": 13.0, "fully_quasi_harmonic_expansion_at_300_K_1e-6_per_K": 13.1, "mean_gruneisen_parameter_at_300_K": 1.21, "mean_frequency_by_third_of_the_modes_cm-1": {"lowest": 106, "middle": 174, "highest": 272}, "gruneisen_parameter_by_third_of_the_modes": {"lowest": 1.1, "middle": 1.5, "highest": 1.0}, "part_of_mean_expansion_by_third_of_the_modes_1e-6_per_K": {"lowest": 3.9, "middle": 5.3, "highest": 3.2}, "thermal_pressure_at_300_K_MPa_per_K": 2.0, "zero_point_swelling_percent_of_volume": 0.51, "volume_at_300_K_Å3_per_atom": 23.46, "density_at_300_K_g_per_cm3": 3.96, "static_bulk_modulus_GPa": 55, "bulk_modulus_at_0_K_GPa": 54, "bulk_modulus_at_300_K_GPa": 52, "heat_capacity_at_constant_pressure_at_300_K_J_per_K_mol_atoms": 23.5, "specific_heat_at_300_K_J_per_g_K": 0.42, "calculated_wavevectors": [{"at": "q = (0, 0, 1/4)", "percent_of_zone": 25.0, "modes_as_cm-1_and_gruneisen_parameter": [[36, 1.3], [40, 1.8], [63, 1.6], [105, 1.2], [110, 0.7], [119, 0.5], [128, 1.2], [138, 0.7], [141, 1.1], [144, 1.1], [146, 0.7], [152, 2.0], [154, 2.0], [157, 0.9], [176, 1.82], [179, 1.42], [188, 1.87], [191, 2.36], [208, 0.87], [214, 0.87], [228, 1.93], [236, 1.03], [245, 0.42], [266, 0.89], [269, 1.3], [273, 1.12], [276, 0.85], [289, 0.62], [304, 1.51], [345, 0.78]]}, {"at": "q = (0, 1, 1/4)", "percent_of_zone": 25.0, "modes_as_cm-1_and_gruneisen_parameter": [[74, 0.6], [79, 1.2], [87, 1.1], [92, 0.6], [100, 0.7], [110, 2.0], [126, 1.0], [128, 1.1], [134, 1.4], [138, 1.1], [149, 0.7], [151, 1.1], [156, 0.8], [164, 1.6], [169, 1.9], [171, 1.77], [183, 1.89], [191, 2.44], [192, 2.22], [219, 1.0], [229, 0.81], [233, 1.13], [237, 0.92], [259, 1.6], [263, 0.69], [265, 1.24], [293, 1.29], [304, 0.91], [313, 0.49], [322, 0.77]]}, {"at": "q = (1/2, 1/2, −1/4)", "percent_of_zone": 50.0, "modes_as_cm-1_and_gruneisen_parameter": [[75, 0.8], [79, 0.7], [81, 1.0], [93, 1.2], [104, 0.8], [112, 0.5], [125, 1.1], [130, 2.2], [133, 1.0], [145, 1.3], [148, 0.8], [152, 0.9], [157, 1.1], [158, 2.0], [165, 1.4], [167, 1.7], [180, 2.02], [189, 2.29], [196, 2.12], [217, 0.91], [229, 1.16], [236, 1.0], [241, 0.95], [253, 2.04], [263, 0.96], [274, 0.68], [288, 0.8], [293, 0.92], [314, 0.65], [333, 0.95]]}]}, "ground_state": {"method": "r²SCAN", "program": "dft", "energy_above_hull_meV_per_atom": 8, "magnetic_order": "none"}, "notes_on_the_results": {"notes": ["As a check, a set that samples the zone more coarsely (2 special wavevectors, in supercells of up to 20 atoms) gives a mean coefficient of 12.2 × 10⁻⁶/K and a mean Grüneisen parameter of 1.20, both at 300 K. In one direction the two sets' coefficients differ by up to 0.8 × 10⁻⁶/K. Both sets were chosen from the lattice alone, since none of the learned potentials could guide the choice.", "In the coarser set of wavevectors, the Grüneisen parameters of the groups of modes differ by up to 0.05, and their mean frequencies by up to 1%.", "No mode at these wavevectors has a negative Grüneisen parameter.", "In so low a symmetry the expansion's principal directions needn't be the cell's axes. That of the lowest coefficient lies at 65° to a, 90° to b and 43° to c, and that of the highest at 25° to a, 90° to b and 47° to c. At the rate that holds at 300 K, β changes by +0.12° for each 1000 K.", "In DFT the crystal has no imaginary mode at the wavevectors that were calculated for these numbers, at the volume that it has at rest. But in the learned potentials PET-OMAD, PET-MAD and PET-OMat, which relax the structure in place of DFT, the crystal has imaginary modes of 23i, 22i and 29i cm⁻¹ at rest or under a slight strain. None of the distortions that DFT tried, which a separate search in learned potentials chose and which were frozen in with nothing relaxed, lowers its energy by as much as 0.3 meV per atom. If it has a very soft mode after all, so few wavevectors miss what that adds.", "A separate calculation of its harmonic spectrum, by frozen waves, found no imaginary mode at its own wavevectors.", "The remaining notes are on the crystal's structure and ground state.", "At its size, the gap in r²SCAN is typically 20 to 40% too narrow, by our tests, and can be under half the real one."]}, "run_times": {"this_property": ["The learned potential PET-OMAD, relaxation, and quasi-harmonic phonons in supercells (10-atom unit cell): 82 s on 4 vCPUs (AMD EPYC).", "The learned potential PET-MAD, relaxation, and quasi-harmonic phonons in supercells (10-atom unit cell): 1.7 min on 4 vCPUs (AMD EPYC).", "The learned potential PET-OMat, relaxation, and quasi-harmonic phonons in supercells (10-atom unit cell): 81 s on 4 vCPUs (AMD EPYC).", "The learned potential PET-MAD, search for soft phonons and shears in small supercells, with nothing relaxed (10-atom unit cell, 6 irreducible q-points): 23 s on 4 vCPUs (AMD EPYC).", "The learned potential PET-OMat, search for soft phonons and shears in small supercells, with nothing relaxed (10-atom unit cell, 6 irreducible q-points): 22 s on 4 vCPUs (AMD EPYC).", "r²SCAN single point, 46 runs: from 15 s (10 atoms, 96 k-points, 525 eV cutoff) to 1.9 min (20 atoms, 96 k-points) on 4 vCPUs, summing to 20 min.", "r²SCAN single point, 541 runs: from 11 s (10 atoms, 192 k-points) to 3.3 min (40 atoms, 32 k-points) on 16 vCPUs, summing to 7.4 h.", "Together these used 120 vCPU-hours."]}}